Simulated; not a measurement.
{"formula": "YB2C2", "space_group": "P4/mbm", "property": "Seebeck coefficient against doping and temperature", "of": {"carriers": "electrons"}, "method": {"name": "Boltzmann equation at a constant relaxation time, on HSE06's bands with spin–orbit coupling, as our own script fitted them to its levels and r²SCAN's", "program": "The DFT code and BoltzTraP2 26.3.1", "known_error": "In our tests on five undoped semimetals at 300 K, it had the wrong sign in two, and missed the measured coefficients by 8 to 79 μV/K, while it gave another, Fe₂VAl, a false gap of about 1 eV. In later tests with the DFT code on ScAs and WSi₂, whose bands overlap by over 1 eV, it had the right signs, and missed their small coefficients by up to 7 μV/K. Our only test on a doped crystal whose bands overlap by over 0.1 eV in r²SCAN was Cu₃SbSe₄, which is really a semiconductor, and there it missed measured coefficients by up to 370 μV/K."}, "notes": ["Each mass is that of one parabolic band with as many electrons and the same conductivity or Seebeck coefficient. Those are of the electrons alone, and count the undoped crystal's own among them.", "The values without an axis are for grains of all orientations side by side.", "While one sign of carrier conducts, the coefficient depends on how the relaxation time changes with energy, and not on its length. The second set of values has scattering in proportion to the density of states, which in doped crystals missed measurements by more, nearly always falling short, and sometimes had the wrong sign. Among undoped semimetals it had the measured sign in CoSi, NbP, NbAs, TaAs and ScAs, but on r²SCAN's bands not in Fe₂VAl.", "Doping only moves the Fermi level in the static crystal's bands, which is crude at 10²¹ per cm³. Phonon drag and polarons are left out, and whether the crystal can be so doped or so heated isn't calculated."], "caution": "Some of these results are doubtful; see the notes after them.", "values": {"net_doping_per_cm3": [1e+18, 1e+19, 1e+20, 1e+21], "seebeck_coefficient_microvolt_per_K": {"300 K": [-4, -4, -4, -4], "600 K": [-9, -9, -8, -7], "900 K": [-12, -12, -12, -10]}, "seebeck_coefficient_with_scattering_by_density_of_states_microvolt_per_K": {"300 K": [-2, -2, -2, -3], "600 K": [-2, -2, -2, -4], "900 K": [0, 0, 0, -3]}, "seebeck_coefficient_by_axis_microvolt_per_K": {"a": {"300 K": [-1, -1, -1, -1], "600 K": [-3, -3, -3, -3], "900 K": [-5, -5, -5, -4]}, "c": {"300 K": [-10, -10, -10, -8], "600 K": [-20, -20, -20, -16], "900 K": [-27, -27, -27, -22]}}, "conductivity_over_relaxation_time_1e18_per_ohm_m_s": {"300 K": [610, 610, 610, 630], "600 K": [600, 600, 610, 620], "900 K": [600, 600, 600, 620]}, "conductivity_over_relaxation_time_by_axis_1e18_per_ohm_m_s": {"a": {"300 K": [610, 610, 610, 620], "600 K": [610, 610, 610, 620], "900 K": [610, 610, 610, 610]}, "c": {"300 K": [600, 600, 610, 650], "600 K": [590, 590, 600, 640], "900 K": [580, 580, 590, 630]}}, "undoped_seebeck_coefficient_microvolt_per_K": {"300 K": -4, "600 K": -9, "900 K": -12}, "undoped_seebeck_coefficient_with_scattering_by_density_of_states_microvolt_per_K": {"300 K": -2, "600 K": -2, "900 K": 0}, "undoped_seebeck_coefficient_by_axis_microvolt_per_K": {"a": {"300 K": -1, "600 K": -3, "900 K": -5}, "c": {"300 K": -10, "600 K": -20, "900 K": -27}}, "undoped_conductivity_over_relaxation_time_1e18_per_ohm_m_s": {"300 K": 610, "600 K": 600, "900 K": 600}, "undoped_conductivity_over_relaxation_time_by_axis_1e18_per_ohm_m_s": {"a": {"300 K": 610, "600 K": 610, "900 K": 610}, "c": {"300 K": 600, "600 K": 590, "900 K": 580}}, "undoped_carriers_of_each_sign_per_cm3": {"300 K": 3.5e+21, "600 K": 3.5e+21, "900 K": 3.6e+21}, "fermi_level_above_the_conduction_band_bottom_eV": {"300 K": [1.67, 1.67, 1.68, 1.73], "600 K": [1.67, 1.67, 1.68, 1.73], "900 K": [1.67, 1.67, 1.67, 1.73]}, "conductivity_mass_in_electron_masses": {"300 K": [0.28, 0.28, 0.28, 0.3], "600 K": [0.29, 0.29, 0.29, 0.3], "900 K": [0.29, 0.29, 0.29, 0.31]}, "seebeck_mass_in_electron_masses": {"300 K": [0.85, 0.85, 0.84, 0.82], "600 K": [0.84, 0.84, 0.84, 0.82], "900 K": [0.82, 0.82, 0.82, 0.82]}, "highest_power_factor_over_relaxation_time_1e10_W_per_m_K2_s": {"300 K": 1.2, "600 K": 4.5, "900 K": 8.5}, "doping_at_that_power_factor_per_cm3": {"300 K": 1e+17, "600 K": 1e+17, "900 K": 1e+17}, "seebeck_coefficient_at_that_power_factor_microvolt_per_K": {"300 K": -4, "600 K": -9, "900 K": -12}, "overlap_of_these_bands_eV": 2.58}, "structure": {"cell": {"a": 5.336, "c": 3.578}, "sites": [["Y", "2a", 0, 0, 0], ["B", "4h", 0.1366, 0.6366, 0.5], ["C", "4h", 0.338, 0.838, 0.5]], "relaxed_in": "r²SCAN", "starting_structure": "a calculated one from the Materials Project"}, "ground_state": {"method": "r²SCAN", "program": "dft", "energy_above_hull_meV_per_atom": 0, "magnetic_order": "none"}, "notes_on_the_results": {"notes": ["The bands are r²SCAN's, corrected by a fit to HSE06's own levels at 64 k-points. Near the edges the fit misses a point that is left out of it by about 1 meV, on average.", "The bands have an overlap of 2.58 eV, against an overlap of 2.28 eV in r²SCAN with spin–orbit coupling. A narrow gap or an overlap can change much with the method, and these results with it.", "Within 0.3 eV of their bottom, the conduction bands have minima at R (2 valleys). Valleys with a barrier of under 15 meV between them count as one.", "BoltzTraP2 interpolated the bands from 784 k-points that symmetry leaves distinct, and misses further points in and around the overlap by about 8 meV.", "If the real crystal has a gap, even HSE06 may leave it too narrow or closed, since the structure was relaxed without one, which can move the bonds that set it.", "The undoped crystal's own electrons and holes change the coefficient by 10 μV/K or more up to 10²⁰ per cm³ at 300 K, up to 10²¹ at 600 K and up to 10²¹ at 900 K, and the second set's often at heavier doping and lower temperature too. Those values hang on the overlap, and on giving electrons and holes the same relaxation time.", "The undoped values hang on the overlap, and the coefficient above all on the assumption that electrons and holes have the same relaxation time.", "The highest power factor is sought among the dopings of 10¹⁷ to 10²¹ per cm³ that give the coefficient the carriers' own sign, and leave the Fermi level within 0.5 eV of the overlap. At 300, 600 and 900 K it is still rising at one of those limits. At 300, 600 and 900 K its coefficient is under 100 μV/K in size, so the carriers' own conduction of heat would leave a poor thermoelectric."]}, "run_times": {"this_property": ["r²SCAN+SOC single point with band energies, 10 runs (10 atoms, 504 k-points): from 9 s (bands at 17 k-points) to 18 s (bands at 124 k-points) on 16 vCPUs (AMD EPYC), summing to 2.3 min.", "Gaussian-process model of a hybrid's correction to the bands, 3 runs: 1 to 2 s each on 4 vCPUs (AMD EPYC), summing to 5 s.", "HSE06+SOC single point with band energies, 2 runs (10 atoms, 64 k-points, light settings): 4.2 min (bands at 20 k-points) and 6.2 min (bands at 28 k-points) on 16 vCPUs (AMD EPYC).", "BoltzTraP2, band interpolation and Boltzmann transport (10 atoms, 8 bands, 784 irreducible k-points): 30 s on 4 vCPUs (AMD EPYC).", "BoltzTraP2, band interpolation and search for valleys (10 atoms, 8 bands, 784 irreducible k-points): 26 s on 4 vCPUs (AMD EPYC).", "Together these used 3.5 vCPU-hours."]}}